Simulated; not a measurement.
{"formula": "Si", "space_group": "Fd-3m", "property": "Seebeck coefficient against doping and temperature", "of": {"carriers": "electrons"}, "method": {"name": "Boltzmann equation at a constant relaxation time, on HSE06's bands with spin–orbit coupling, as our own script fitted them to its levels and r²SCAN's", "program": "The DFT code and BoltzTraP2 26.3.1", "known_error": "In our tests on 16 doped crystals with gaps under 1 eV in r²SCAN, it missed 66 measured coefficients by 20 μV/K in the median, and nine in ten by under 70."}, "notes": ["BoltzTraP2 interpolated the bands from 404 k-points that symmetry leaves distinct, and misses further points near the edges by about 1 meV.", "Each mass is that of one parabolic band with as many electrons and the same conductivity or Seebeck coefficient. Those are of the electrons alone, and count the undoped crystal's own among them.", "While one sign of carrier conducts, the coefficient depends on how the relaxation time changes with energy, and not on its length. The second set of values has scattering in proportion to the density of states, which in doped crystals missed measurements by more, nearly always falling short, and sometimes had the wrong sign.", "Doping only moves the Fermi level in the static crystal's bands, which is crude at 10²¹ per cm³. Phonon drag and polarons are left out, and whether the crystal can be so doped or so heated isn't calculated."], "caution": "Some of these results are doubtful; see the notes after them.", "values": {"net_doping_per_cm3": [1e+18, 1e+19, 1e+20, 1e+21], "seebeck_coefficient_microvolt_per_K": {"300 K": [-500, -305, -129, -45], "600 K": [-600, -403, -216, -85], "900 K": [-647, -467, -275, -120]}, "seebeck_coefficient_with_scattering_by_density_of_states_microvolt_per_K": {"300 K": [-447, -253, -85, -27], "600 K": [-537, -340, -155, -51], "900 K": [-578, -399, -209, -77]}, "conductivity_over_relaxation_time_1e18_per_ohm_m_s": {"300 K": [0.1, 1.0, 9.7, 80], "600 K": [0.094, 0.93, 9.1, 80], "900 K": [0.09, 0.88, 8.6, 80]}, "undoped_seebeck_coefficient_microvolt_per_K": {"600 K": -95, "900 K": -58}, "undoped_seebeck_coefficient_with_scattering_by_density_of_states_microvolt_per_K": {"600 K": -58, "900 K": -12}, "undoped_conductivity_over_relaxation_time_1e18_per_ohm_m_s": {"600 K": 0.00024, "900 K": 0.018}, "undoped_carriers_of_each_sign_per_cm3": {"600 K": 1400000000000000.0, "900 K": 1.1e+17}, "fermi_level_above_the_conduction_band_bottom_eV": {"300 K": [-0.09, -0.02, 0.06, 0.28], "600 K": [-0.23, -0.11, 0.03, 0.27], "900 K": [-0.4, -0.22, -0.03, 0.25]}, "conductivity_mass_in_electron_masses": {"300 K": [0.28, 0.28, 0.29, 0.35], "600 K": [0.3, 0.3, 0.31, 0.35], "900 K": [0.32, 0.32, 0.33, 0.35]}, "seebeck_mass_in_electron_masses": {"300 K": [1.1, 1.1, 1.1, 1.5], "600 K": [1.1, 1.1, 1.2, 1.5], "900 K": [1.3, 1.3, 1.3, 1.5]}, "highest_power_factor_over_relaxation_time_1e10_W_per_m_K2_s": {"300 K": 16, "600 K": 58, "900 K": 110}, "doping_at_that_power_factor_per_cm3": {"300 K": 9e+19, "600 K": 9e+20, "900 K": 1e+21}, "seebeck_coefficient_at_that_power_factor_microvolt_per_K": {"300 K": -134, "600 K": -90, "900 K": -120}, "with_a_coefficient_of_at_least_100_microvolt_per_K": {"highest_power_factor_over_relaxation_time_1e10_W_per_m_K2_s": {"600 K": 57}, "doping_at_that_power_factor_per_cm3": {"600 K": 7e+20}, "seebeck_coefficient_at_that_power_factor_microvolt_per_K": {"600 K": -101}}, "gap_of_these_bands_eV": 1.13}, "structure": {"origin_choice": 2, "cell": {"a": 5.444}, "sites": [["Si", "8a", 0.125, 0.125, 0.125]], "relaxed_in": "r²SCAN", "starting_structure": "a measured one from the Crystallography Open Database"}, "ground_state": {"method": "r²SCAN", "program": "dft", "energy_above_hull_meV_per_atom": 0, "magnetic_order": "none"}, "notes_on_the_results": {"notes": ["The bands are r²SCAN's, corrected by a fit to HSE06's own levels at 64 k-points. Near the edges the fit misses a point that is left out of it by about 4 meV, on average.", "The bands have a gap of 1.13 eV, against a gap of 0.76 eV in r²SCAN with spin–orbit coupling.", "Within 0.3 eV of their bottom, the conduction bands have minima at a point near k = (0.85, 0, 0) (6 valleys). Here k is in the reciprocal axes of the conventional cell. Valleys with a barrier of under 15 meV between them count as one.", "The undoped crystal's own electrons and holes change the coefficient by 10 μV/K or more up to 10¹⁸ per cm³ at 900 K, and the second set's often at heavier doping and lower temperature too. Those values hang on the gap, and on giving electrons and holes the same relaxation time.", "The undoped values hang on the gap, and the coefficient above all on the assumption that electrons and holes have the same relaxation time. At 600 K they hold only for a perfect crystal, since a real one's defects can outnumber so few carriers. At 600 K the coefficient can be tens of μV/K off, since the sums count no state over 18 kT from the Fermi level. At 300 K the gap is too wide for the sums to give them.", "The highest power factor is sought among the dopings of 10¹⁷ to 10²¹ per cm³ that give the coefficient the carriers' own sign, and leave the Fermi level within 0.5 eV of the gap. At 900 K it is still rising at one of those limits. At 600 K its coefficient is under 100 μV/K in size, so the carriers' own conduction of heat would leave a poor thermoelectric.", "The remaining notes are on the crystal's structure and ground state.", "At its size, the gap in r²SCAN is typically 20 to 40% too narrow, by our tests, and can be under half the real one."]}, "run_times": {"this_property": ["r²SCAN+SOC single point with band energies, 7 runs (2 atoms, 432 k-points): from 3 s (bands at 16 k-points) to 10 s (bands at 182 k-points) on 4 vCPUs, summing to 33 s.", "Gaussian-process model of a hybrid's correction to the bands, 3 runs: 1 to 2 s each on 4 vCPUs (AMD EPYC), summing to 4 s.", "HSE06+SOC single point with band energies, 2 runs (2 atoms, 6×6×6 k-mesh, light settings): 51 s (bands at 20 k-points) and 61 s (bands at 28 k-points) on 16 vCPUs (AMD EPYC).", "BoltzTraP2, band interpolation and Boltzmann transport (2 atoms, 5 bands, 404 irreducible k-points): 32 s on 4 vCPUs (AMD EPYC).", "BoltzTraP2, band interpolation and search for valleys (2 atoms, 5 bands, 404 irreducible k-points): 37 s on 4 vCPUs (AMD EPYC).", "Together these used 37 vCPU-minutes."]}}